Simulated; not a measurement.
{"formula": "ScAsO4", "space_group": "Cmcm", "property": "band gap", "method": {"name": "HSE06, without phonons or spin–orbit coupling, but for the values that name the coupling", "program": "dft", "known_error": "In our tests on crystals other than halides to which it gave 4 to 6 eV, HSE06 missed 14 measured band gaps by 0.4 eV on average, nearly always too narrow, and 28 edges of absorption by as much, either way."}, "notes": ["Coordinates of k are in the reciprocal axes of the conventional cell."], "caution": "The crystal's structure or ground state is in some doubt; see the notes after the results.", "values": {"band_gap_eV": 5.01, "gap_type": "indirect", "valence_top_at": "Γ", "conduction_bottom_at": "zone-boundary point k = (0, 1, 0)", "least_direct_gap_eV": 5.19, "least_direct_gap_at": "zone-boundary point k = (0, 1, 0)", "band_gap_with_spin_orbit_eV": 5.01}, "structure": {"cell": {"a": 5.533, "b": 8.27, "c": 6.686}, "sites": [["Sc", "4a", 0, 0, 0], ["As", "4c", 0, 0.3527, 0.25], ["O", "8f", 0, 0.2437, 0.0415], ["O", "8g", 0.248, 0.9737, 0.25]], "relaxed_in": "r²SCAN", "starting_structure": "a calculated one from the Alexandria database"}, "ground_state": {"method": "r²SCAN", "program": "dft", "energy_above_hull_meV_per_atom": 38, "band_gap_eV": 3.62, "magnetic_order": "none"}, "notes_on_the_results": {"notes": ["Spin–orbit coupling doesn't change the gap in r²SCAN on this structure, and so is taken not to change HSE06's.", "The remaining notes are on the crystal's structure and ground state.", "The crystal lies 38 meV per atom above another structure of this formula, one from the Materials Project in space group I4_1/amd."]}, "run_times": {"this_property": ["HSE06 single point with band energies (12 atoms, 45 k-points, bands at 3 k-points): 13 s on 16 vCPUs (AMD EPYC).", "r²SCAN+SOC single point with band energies (12 atoms, 60 k-points, with a search for the band edges over many further k-points): 8 s on 16 vCPUs (AMD EPYC).", "Together these used 5.6 vCPU-minutes.", "Of these, the runs added for a study of the band edges with spin–orbit coupling (methods run: r²SCAN+SOC) used 2.1 vCPU-minutes.", "A calculation may also rest on runs that weren't added for it."]}}